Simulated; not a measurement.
{"formula": "HfMn6Sn6", "space_group": "P6/mmm", "property": "surface energy and work function", "of": {"face": "(1 0 -1 1)", "termination": "2 Sn, with 3 Mn at 0.33 Å beneath it as cut"}, "method": {"name": "r²SCAN on a slab", "program": "dft", "known_error": "In our r²SCAN tests on four faces of Fe and Ni, work functions were 0.25 to 1.0 eV too low, and Fe's mean surface energy matched measurement; other magnets' are untested."}, "notes": ["The slab was started in the crystal's magnetic order, and no other was tried at the face.", "The surface stress is rough: in our test on one face of a metal, it went from 0.8 to 1.9 N/m with the mesh and the thickness.", "The moments are sizes, for each element's outermost atoms, however deep those lie. Each is within a sphere whose radius is about 0.4 of its atom's shortest bond, so a change in that bond at the face changes the value by that alone.", "The cut breaks 17.5 Mn–Sn (2.75 to 2.87 Å), 17.5 Sn–Sn (3.14 to 3.57 Å), 7.0 Mn–Mn (2.77 Å) and 3.5 Hf–Sn (3.20 Å) bonds per nm², for the two new faces together.", "The slab is bare and stoichiometric. A learned potential (PET-OMat) chose its cut and starting positions, from which r²SCAN relaxed it. A reconstruction may have been missed, and no other thickness was tried.", "The values leave out spin–orbit coupling.", "The remaining notes are on the crystal's structure and ground state.", "r²SCAN can give a metal moments that are too large, or that the real one lacks, and can choose the wrong order.", "r²SCAN's large moments on Mn made several metals' volumes over 5% too large in our tests."], "structure": {"cell": {"a": 5.544, "c": 9.123}, "sites": [["Hf", "1a", 0, 0, 0], ["Mn", "6i", 0.5, 0, 0.2449], ["Sn", "2c", "1/3", "2/3", 0], ["Sn", "2d", "1/3", "2/3", 0.5], ["Sn", "2e", 0, 0, 0.3279]], "relaxed_in": "r²SCAN", "starting_structure": "a calculated one from the Materials Project", "slab": {"atoms": 78, "thickness_A": 12.7, "surface_cell": {"a": 5.54, "b": 20.62, "gamma": 90.0}}}, "values": {"surface_energy_J_per_m2": 0.94, "work_function_eV": 4.4, "tensile_surface_stress_averaged_over_directions_N_per_m": 1.2, "outer_atoms_move_out_from_slab_middle_A": {"Sn": 0.05}, "moment_within_spheres_of_topmost_atoms_μB": {"Mn": 3.96}, "their_moment_within_spheres_in_the_crystal_μB": {"Mn": 3.59}}, "ground_state": {"method": "r²SCAN", "program": "dft", "energy_above_hull_meV_per_atom": 13, "magnetic_order": "antiferromagnetic"}, "run_times": {"this_property": ["The learned potential PET-OMat, first guess at the structure, which DFT may not use (26 atoms): 10 s on 4 vCPUs (Intel Xeon).", "The learned potential PET-OMat, screening and relaxations of candidate slabs, 3 runs (at most 96 atoms): from 52 s (1 face) to 2.1 min (5 faces) on 16 vCPUs (AMD EPYC), summing to 4.2 min.", "r²SCAN relaxation in a fixed cell, 4 runs (spin-polarised, cell with vacuum): from 5 s (26 atoms, 49 k-points, 4 steps) to 15 s (78 atoms, 14 k-points, 6 steps) on one H100 GPU, summing to 41 s.", "r²SCAN relaxation in a fixed cell (78 atoms, 14 k-points, spin-polarised, cell with vacuum, 6 steps): 5.0 min on 16 vCPUs (AMD EPYC).", "r²SCAN single point, 2 runs (26 atoms, spin-polarised): 1.7 min (400 k-points) and 2.5 min (100 k-points, cell with vacuum) on 4 vCPUs (Intel Xeon 6975P-C).", "r²SCAN single point, 6 runs (spin-polarised): from 2.8 min (52 atoms, 60 k-points, cell with vacuum) to 16 min (78 atoms, 30 k-points, cell with vacuum) on 16 vCPUs, summing to 36 min.", "r²SCAN single point (26 atoms, 420 k-points, spin-polarised): 8 s on one H100 GPU.", "Together these used 12 vCPU-hours and 49 s of an H100.", "These runs were for 5 cuts of its faces together."]}}